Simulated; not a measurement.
{"step": "HCl* → Cl* + H*", "covered_by": "Si*, 18 in the cell, or 16.1 a nm²", "face": "CoSi₂(111)", "about": "Part of a network of reactions for the thermal atomic layer deposition of CoSi2 on itself. The slab was cut from the crystal at rev-vdW-DF2's lattice (a = 5.349 Å), and is 10.7 Å thick, with its lowest 50% of atoms held and Si outermost. In rev-vdW-DF2 it had the lowest surface energy of 18 endings of 9 low-index faces that aren't polar, each in its smallest cell, at chemical potentials midway between those of the film's equilibria with its two neighbouring solids. In rev-vdW-DF2's tests of this slab with Cl, CO and an adatom, a finer k-mesh than the energies' moved an energy of adsorption by up to 0.02 eV (1.6%), a wider cell (where the site was the same) by 0.01 eV (1.2%), and more held layers by 0.09 eV (7.5%), where the percentages are of those energies' mean size.", "method": "Plane-wave PAW DFT in our DFT code. rev-vdW-DF2 made the structures and vibrations, from starts that learned potentials proposed, and r²SCAN+rVV10, optB88-vdW and RPBE are single points on those structures. optB88-vdW is close kin to rev-vdW-DF2, so their agreement shows little. RPBE has no dispersion, so it binds large fragments too weakly, to the slab and to each other. A star marks what is adsorbed. Energies are electronic, with no zero-point energy unless they say so. PET-MAD ran with D3 dispersion. The slab is Co36Si72, with its lowest 54 atoms held, in a cell of 1.12 nm² by 30 Å, with a dipole correction. Its k-mesh is 2×2 shifted for structures and 3×3 shifted for energies, which are extrapolated from a Gaussian smearing of 0.2 eV. Each energy had a search for lower electronic states. rev-vdW-DF2's also tested for a magnet, and the other methods have spin only where it found one. In a bond or a structure the slab's atoms are marked (s) and the layer's (l), and z is from the slab's highest atom under the layer alone. Atoms count as bonded within 1.22 times the sum of their covalent radii plus 0.1 Å, and hollows of different stacking aren't told apart. Wavenumbers are with the slab held still, so by the reduced mass the stretch of a bond to one of its atoms is too low, by up to about half where that atom is much the lighter. The layer is held still too, so the stretch of a heavy atom's bond to one of its light atoms can be several times too low. The layer serves as the surface. Its atoms stay near their places in the lowest arrangement found in which all touch the slab, and none of the slab's moves by over about 1.8 Å. Each energy is taken against that layer alone. Whatever the equation names is added to the whole layer. Whether such a layer would form, or last at a process's temperature, isn't tested here. Each reactant and product is at its lowest found, in a cell of its own with the whole layer.", "the_layer_alone_in_rev-vdW-DF2": {"copies_by_their_bonds": {"Si to 1 Si": 9, "Si to 1 Co and 3 Si": 9}, "contacts_of_bonding_length_between_copies": {"Si–Si": 27}}, "search": "The learned potential PET-MAD began 18 scans and 40 guesses with the bonds half made, and refined the lowest. DFT tried 1 of its lowest paths, and a lower one may exist. Moves between sites are taken to be faster than the step.", "known_errors": ["Against 15 barriers of small molecules on Ru, Rh, Ir and NiAl, derived from measurements (three are those of functionals that match molecular beams, one of them RPBE), the mean absolute error was 0.41 eV (46% of the mean size) in rev-vdW-DF2, 0.50 (55%) in r²SCAN+rVV10, 0.35 (39%) in optB88-vdW and 0.16 (18%) in RPBE. On average rev-vdW-DF2 put the 7 from the gas 0.56 eV (77%) too low, the 5 splittings on the surface 0.29 eV (31%) too low and the 3 recombinations 0.28 eV (22%) too high. In rev-vdW-DF2, 29 differences between them of over 0.2 eV (0.87 on average) were 58% off, and 86% had the right sign. So rev-vdW-DF2 missed our pass mark (0.2 eV and 25%, with differences under 50% off and 85% right in sign). RPBE met it. Trends between faces are barely tested. No measured case had a halogen, a precursor or a large ligand, or was on Mo or a silicide.", "That check is of clean faces. Among spectators only two values were checked, water's binding among O on Ru and CO's barrier to burning among O on Rh (with 0.44 of a layer, against the measured 0.5), and the mean absolute error was 0.18 eV (20% of the mean size) in rev-vdW-DF2, 0.33 (37%) in r²SCAN+rVV10, 0.18 (21%) in optB88-vdW and 0.27 (30%) in RPBE. These are too few for a pass.", "A lower arrangement may exist. A fragment that is no step's reactant has seldom had such a start.", "Of 161 random states and tops on covered faces, a search twice as long from another seed found one lower by over 0.1 eV for 29 (18%), by 1.12 eV at most, and only a higher one for 25. It found one for 1 of the 2 that had none.", "In 14 random cases with no spin in the narrower cells, VASP's r²SCAN+rVV10 gave the saddles' heights over their two ends within 0.008 eV of this program's on average (1.0% of their mean size), and 0.04 eV at worst."], "outcome": "The top is a saddle that was converged on DFT's forces, with a negative curvature along its mode. DFT relaxations from its two sides gave the structures before and after it. Those could stop at 0.05 eV/Å, so either may be a shelf and no true minimum.", "top_above_the_reactants_eV": {"covered": {"rev-vdW-DF2": 0.26, "r²SCAN+rVV10": 0.24, "optB88-vdW": 0.28, "RPBE": 0.41, "range": "0.17 eV, 57% of their mean size (0.04 eV without RPBE)"}, "clean": {"rev-vdW-DF2": 0.22, "r²SCAN+rVV10": 0.22, "optB88-vdW": 0.27, "RPBE": 0.37}}, "top_above_the_free_molecule_eV": {"covered": {"rev-vdW-DF2": 0.06, "r²SCAN+rVV10": 0.04, "optB88-vdW": 0.05, "RPBE": 0.45, "range": "0.41 eV, 273% of their mean size (0.02 eV without RPBE)", "signs": "agree"}, "clean": {"rev-vdW-DF2": 0.0, "r²SCAN+rVV10": 0.0, "optB88-vdW": 0.02, "RPBE": 0.37}}, "top_above_the_products_eV": {"covered": {"rev-vdW-DF2": 1.71, "r²SCAN+rVV10": 1.96, "optB88-vdW": 1.8, "RPBE": 1.71, "range": "0.25 eV, 14% of their mean size (0.25 eV without RPBE)"}, "clean": {"rev-vdW-DF2": 1.29, "r²SCAN+rVV10": 1.6, "optB88-vdW": 1.28, "RPBE": 1.18}}, "reaction_energy_eV": {"covered": {"rev-vdW-DF2": -1.45, "r²SCAN+rVV10": -1.72, "optB88-vdW": -1.52, "RPBE": -1.3, "range": "0.42 eV, 28% of their mean size (0.27 eV without RPBE)", "signs": "agree"}, "clean": {"rev-vdW-DF2": -1.07, "r²SCAN+rVV10": -1.38, "optB88-vdW": -1.01, "RPBE": -0.81}}, "rise_of_the_top_from_the_clean_face_eV": {"rev-vdW-DF2": 0.06, "r²SCAN+rVV10": 0.04, "optB88-vdW": 0.04, "RPBE": 0.08, "range": "0.04 eV, of values near zero (0.02 eV without RPBE)", "signs": "agree"}, "rates": {"about": "By transition-state theory, at kT/h over the highest in free energy of the top and the two sides, with no tunnelling, diffusion or count of equivalent paths. Where two fragments meet, a constant is per site, and is to be multiplied by both coverages. The adsorbate's atoms vibrate harmonically on a rigid slab, with imaginary modes and those under 50 cm⁻¹ raised to that, which understates the entropy of what is loosely bound. They leave out the layer's own vibrations and the entropy of its arrangements.", "°C": [200, 300, 400], "forward": {"rev-vdW-DF2_zero_point_change_to_the_top_eV": -0.08, "rev-vdW-DF2_prefactor_over_the_top_at_300_°C_per_s": "7.3e+11", "log10_rate_constant_per_s": {"rev-vdW-DF2": [10.0, 10.3, 10.6], "r²SCAN+rVV10": [10.2, 10.5, 10.7], "optB88-vdW": [9.7, 10.1, 10.4], "RPBE": [8.4, 9.0, 9.4], "range": [1.8, 1.5, 1.3], "range_without_RPBE": [0.5, 0.4, 0.3]}}, "backward": {"rev-vdW-DF2_zero_point_change_to_the_top_eV": -0.11, "rev-vdW-DF2_prefactor_over_the_top_at_300_°C_per_s": "1.0e+13", "log10_rate_constant_per_s": {"rev-vdW-DF2": [-4.2, -1.1, 1.0], "r²SCAN+rVV10": [-6.8, -3.3, -0.8], "optB88-vdW": [-5.1, -1.9, 0.4], "RPBE": [-4.2, -1.1, 1.0], "range": [2.6, 2.2, 1.8], "range_without_RPBE": [2.6, 2.2, 1.8]}}, "from_the_gas": {"about": "Of an ideal gas that is trapped at every collision, and then either leaves or takes this step, on 15 sites a nm².", "collisions_per_site_and_s_at_10_Pa": [13000.0, 12000.0, 11000.0], "log10_chance_per_collision": {"rev-vdW-DF2": [-2.3, -2.2, -2.2], "r²SCAN+rVV10": [-2.1, -2.1, -2.0], "optB88-vdW": [-2.3, -2.2, -2.1], "RPBE": [-6.5, -5.7, -5.1], "range": [4.4, 3.6, 3.1], "range_without_RPBE": [0.2, 0.1, 0.2]}}}, "in_rev-vdW-DF2": {"apart": {"HCl*": "no bond to the slab", "Cl*": "Cl to 1 Si", "H*": "H to 1 Si"}, "along_the_path": {"before": {"eV_against_the_top_on_the_structures_mesh": -0.24, "parting_Cl1–H2_Å": 1.32, "bonded": "no bond to the slab"}, "top": {"eV_against_the_top_on_the_structures_mesh": 0.0, "parting_Cl1–H2_Å": 1.54, "bonded": "Cl to 1 Si; H to 1 Si"}, "after": {"eV_against_the_top_on_the_structures_mesh": -1.66, "parting_Cl1–H2_Å": 3.92, "bonded": "Cl to 1 Si; H to 1 Si"}}, "at_the_top": {"bonds_to_the_slab_Å": {"Cl1–Si(l)": [2.69], "H2–Si(l)": [1.86]}, "own_bonds_Å": {"Cl1–H2": 1.54}, "bader_charge_e": -0.28, "bader_charges_e": {"Cl1": -0.42, "H2": 0.14}, "work_function_eV": {"the_layer_alone": 5.13, "with_it": 5.25}, "wavenumbers_cm-1": "578i 51 117 280 644 780", "structure_Å": "Cl1 0.00 0.00 4.86; H2 1.31 0.14 4.07; Si(l) -1.23 0.21 2.49; Si(l) 2.47 0.22 2.62"}}, "run_times": ["a search for a fragment's layers with the learned potential PET-MAD (134 atoms): 4,875 s on 16 vCPUs (AMD EPYC).", "anneals by molecular dynamics, and relaxations with a learned potential, and not DFT (126 atoms): 145 s on one shared H100.", "relaxations with a learned potential, and not DFT (126 atoms): 2 s on one shared H100.", "rev-vdW-DF2 relaxation of a slab in our DFT code, 2 runs (126 atoms): 55 to 87 s each on 16 vCPUs (AMD EPYC).", "rev-vdW-DF2 single point on a slab in our DFT code, with a search for lower electronic states, 4 runs (126 to 128 atoms): 33 to 470 s each on 16 vCPUs (AMD EPYC).", "a search for a fragment's poses with the learned potential PET-MAD (128 atoms): 160 s on 16 vCPUs (Intel Xeon).", "a search for a step's saddles with the learned potential PET-MAD (128 atoms): 3,591 s on 16 vCPUs (AMD EPYC).", "rev-vdW-DF2 search for a saddle and its ends in our DFT code, with the learned potential PET-MAD choosing the steps (128 atoms): 455 s on 16 vCPUs (AMD EPYC).", "r²SCAN+rVV10 single point on a slab in our DFT code, with a search for lower electronic states, 2 runs (126 to 128 atoms): 220 to 393 s each on 16 vCPUs (AMD EPYC, Intel Xeon).", "optB88-vdW single point on a slab in our DFT code, with a search for lower electronic states, 2 runs (126 to 128 atoms): 64 to 154 s each on 16 vCPUs (AMD EPYC, Intel Xeon).", "RPBE single point on a slab in our DFT code, with a search for lower electronic states, 2 runs (126 to 128 atoms): 60 to 70 s each on 16 vCPUs (AMD EPYC, Intel Xeon).", "rev-vdW-DF2 force constants of an adsorbate by finite differences in our DFT code (128 atoms): 289 s on 16 vCPUs (Intel Xeon)."]}